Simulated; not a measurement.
{"formula": "SrMgNi8Sn4", "space_group": "I422", "property": "Bader charges", "method": {"name": "r²SCAN, with Bader's analysis of the density", "program": "our DFT code", "known_error": "In our tests on over 100 crystals, our DFT code's and VASP's mean charges of an element differed by 0.01 e in the median, and by about 0.3 e at most, in perchlorates, where our DFT code's match a calculation with all the electrons."}, "notes": ["A Bader charge is not an oxidation state: in a salt it's usually smaller, and in an alloy it also counts how the atoms share the space.", "Our own script averages the atoms' charges, and gives any maximum of the density on a bond between two like atoms of a non-metal or metalloid to those atoms.", "Electrons between the atoms, as in an electride, count as an atom's unless the density has a maximum there.", "The values leave out spin–orbit coupling."], "structure": {"cell": {"a": 7.609, "c": 7.819}, "sites": [["Sr", "2a", 0, 0, 0], ["Mg", "2b", 0, 0, 0.5], ["Ni", "16k", 0.1357, 0.3503, 0.5841], ["Sn", "8j", 0.3444, 0.8444, 0.25]], "relaxed_in": "r²SCAN", "starting_structure": "a calculated one, made by putting other elements into a structure from the Materials Project or the Crystallography Open Database and relaxing it with the learned potential PET-OMat"}, "values": {"mean_charges_e": {"Sr": 1.34, "Mg": 1.56, "Ni": -0.45, "Sn": 0.17}, "mean_basin_volumes_Å3": {"Sr": 17.7, "Mg": 7.7, "Ni": 14.8, "Sn": 20.6}}, "ground_state": {"method": "r²SCAN", "program": "our DFT code", "energy_above_hull_meV_per_atom": 43, "magnetic_order": "none"}, "run_times": {"this_property": ["Our DFT code, r²SCAN single point with Bader charges (14 atoms, 8×8×8 k-mesh): 2.1 min on 4 vCPUs (Intel Xeon)."]}}